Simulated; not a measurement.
{"series": "Monolayers with Mg on the site of an anion", "what_changes": "the host", "about": "These values are gathered from the members' own records, and the series may have further members that aren't given here. A pair of members is compared in the methods that have both. The methods disagree on it if two put it in opposite orders, each by more than any stated margin, and it's otherwise too close to tell if one is within that margin. Signs are counted likewise. A percentage is null where the mean size is within the margin. Agreement between methods doesn't show that they're right.", "quantities": [{"quantity": "the neutral defect's formation energy, with every element from its own phase, in eV", "methods_and_checks": ["Plane-wave DFT, of single defects or pairs in free-standing monolayers, in cells of 72 to 252 sites at Γ, with no spin–orbit coupling. Each charge's lowest shape and spin was searched for, and charged cells are corrected to a lone defect. HSE06, r²SCAN+rVV10 and rev-vdW-DF2 are relaxed on their own lattices. The screened hybrid, whose exact exchange follows the sheet's screening, is a single point on HSE06's structure. X_Y is X on a site of Y, v a vacancy, ad an adatom and i an interstitial. The levels missed their lab check, by about 15% of the gap against 12 that were measured on substrates, and ordered those no better than chance. HSE06's type of doping was right in 24 of 26 cases. No formation energy was checked against a measurement."], "members": [{"member": "Mg_S in MoS₂", "HSE06": 2.64, "r²SCAN+rVV10": 2.8, "rev-vdW-DF2": 2.78}, {"member": "Mg_S in WS₂", "HSE06": 3.45, "r²SCAN+rVV10": 3.5, "rev-vdW-DF2": 3.41}, {"member": "Mg_Se in WSe₂", "HSE06": 3.2, "r²SCAN+rVV10": 3.22, "rev-vdW-DF2": 3.08}, {"member": "Mg_Se in MoSe₂", "HSE06": 2.52, "r²SCAN+rVV10": 2.65, "rev-vdW-DF2": 2.58}, {"member": "Mg_Te in MoTe₂", "HSE06": 1.95, "r²SCAN+rVV10": 2.07, "rev-vdW-DF2": 2.03}, {"member": "Mg_N in h-BN", "HSE06": 9.04, "r²SCAN+rVV10": 9.1, "rev-vdW-DF2": 8.48}, {"member": "Mg_Se in PtSe₂", "note": "The defect overlaps its images, so this value depends on the cell's size. In r²SCAN+rVV10 it moves by +0.18 eV from Γ to the zone's boundary.", "HSE06": 1.06, "r²SCAN+rVV10": 1.08, "rev-vdW-DF2": 0.86}], "agreement": {"margin": 0.1, "all methods": {"on_each_member's_sign": {"agree": 7, "disagree": 0}, "on_each_pair's_order": {"agree": 21, "disagree": 0}}, "r²SCAN+rVV10 against HSE06": {"on_each_member's_sign": {"agree": 7, "disagree": 0}, "on_each_pair's_order": {"agree": 21, "disagree": 0}, "mean_difference": 0.08, "mean_absolute_difference_as_percent_of_the_mean_size": 2.3, "mean_absolute_difference_in_changes_between_members_as_percent_of_their_mean_size": 2.6}, "rev-vdW-DF2 against HSE06": {"on_each_member's_sign": {"agree": 7, "disagree": 0}, "on_each_pair's_order": {"agree": 21, "disagree": 0}, "mean_difference": -0.0914, "mean_absolute_difference_as_percent_of_the_mean_size": 5.0, "mean_absolute_difference_in_changes_between_members_as_percent_of_their_mean_size": 10.3}}}, {"quantity": "the (+1/0) level, in eV above the middle of each method's own gap", "methods_and_checks": ["Plane-wave DFT, of single defects or pairs in free-standing monolayers, in cells of 72 to 252 sites at Γ, with no spin–orbit coupling. Each charge's lowest shape and spin was searched for, and charged cells are corrected to a lone defect. HSE06, r²SCAN+rVV10 and rev-vdW-DF2 are relaxed on their own lattices. The screened hybrid, whose exact exchange follows the sheet's screening, is a single point on HSE06's structure. X_Y is X on a site of Y, v a vacancy, ad an adatom and i an interstitial. The levels missed their lab check, by about 15% of the gap against 12 that were measured on substrates, and ordered those no better than chance. HSE06's type of doping was right in 24 of 26 cases. No formation energy was checked against a measurement."], "members": [{"member": "Mg_S in MoS₂", "note": "HSE06's gap is 2.22 eV.", "HSE06": -0.51, "screened hybrid": -0.44, "r²SCAN+rVV10": -0.44, "rev-vdW-DF2": -0.4}, {"member": "Mg_S in WS₂", "note": "HSE06's gap is 2.36 eV.", "HSE06": -0.5, "screened hybrid": -0.46, "r²SCAN+rVV10": -0.45, "rev-vdW-DF2": -0.43}, {"member": "Mg_Se in WSe₂", "note": "HSE06's gap is 2.08 eV.", "HSE06": -0.6, "screened hybrid": -0.57, "r²SCAN+rVV10": -0.55, "rev-vdW-DF2": -0.48}, {"member": "Mg_Se in MoSe₂", "note": "HSE06's gap is 1.98 eV.", "HSE06": -0.64, "screened hybrid": -0.57, "r²SCAN+rVV10": -0.55, "rev-vdW-DF2": -0.48}, {"member": "Mg_Te in MoTe₂", "note": "HSE06's gap is 1.57 eV.", "HSE06": -0.65, "screened hybrid": -0.57, "r²SCAN+rVV10": -0.57, "rev-vdW-DF2": -0.43}, {"member": "Mg_N in h-BN", "note": "Its atoms didn't stay as named."}, {"member": "Mg_Se in PtSe₂", "note": "HSE06's gap is 1.98 eV.", "HSE06": -0.72, "screened hybrid": -0.66, "r²SCAN+rVV10": -0.63, "rev-vdW-DF2": -0.51}], "agreement": {"margin": 0.1, "all methods": {"on_each_member's_sign": {"agree": 6, "disagree": 0}, "on_each_pair's_order": {"agree": 1, "disagree": 0, "too_close_to_tell": 14}}, "screened hybrid against HSE06": {"on_each_member's_sign": {"agree": 6, "disagree": 0}, "on_each_pair's_order": {"agree": 6, "disagree": 0, "too_close_to_tell": 9}, "mean_difference": 0.0583, "mean_absolute_difference_as_percent_of_the_mean_size": 9.7, "mean_absolute_difference_in_changes_between_members_as_percent_of_their_mean_size": 22.4}, "r²SCAN+rVV10 against HSE06": {"on_each_member's_sign": {"agree": 6, "disagree": 0}, "on_each_pair's_order": {"agree": 5, "disagree": 0, "too_close_to_tell": 10}, "mean_difference": 0.0717, "mean_absolute_difference_as_percent_of_the_mean_size": 11.9, "mean_absolute_difference_in_changes_between_members_as_percent_of_their_mean_size": 21.2}, "rev-vdW-DF2 against HSE06": {"on_each_member's_sign": {"agree": 6, "disagree": 0}, "on_each_pair's_order": {"agree": 1, "disagree": 0, "too_close_to_tell": 14}, "mean_difference": 0.148, "mean_absolute_difference_as_percent_of_the_mean_size": 24.6, "mean_absolute_difference_in_changes_between_members_as_percent_of_their_mean_size": 69.9}}}, {"quantity": "the (0/-1) level, in eV above the middle of each method's own gap", "methods_and_checks": ["Plane-wave DFT, of single defects or pairs in free-standing monolayers, in cells of 72 to 252 sites at Γ, with no spin–orbit coupling. Each charge's lowest shape and spin was searched for, and charged cells are corrected to a lone defect. HSE06, r²SCAN+rVV10 and rev-vdW-DF2 are relaxed on their own lattices. The screened hybrid, whose exact exchange follows the sheet's screening, is a single point on HSE06's structure. X_Y is X on a site of Y, v a vacancy, ad an adatom and i an interstitial. The levels missed their lab check, by about 15% of the gap against 12 that were measured on substrates, and ordered those no better than chance. HSE06's type of doping was right in 24 of 26 cases. No formation energy was checked against a measurement."], "members": [{"member": "Mg_S in MoS₂", "note": "HSE06's gap is 2.22 eV.", "HSE06": 0.84, "screened hybrid": 0.85, "r²SCAN+rVV10": 0.78, "rev-vdW-DF2": 0.67}, {"member": "Mg_S in WS₂", "note": "HSE06's gap is 2.36 eV.", "HSE06": 0.82, "screened hybrid": 0.83, "r²SCAN+rVV10": 0.79, "rev-vdW-DF2": 0.68}, {"member": "Mg_Se in WSe₂", "note": "HSE06's gap is 2.08 eV.", "HSE06": 0.64, "screened hybrid": 0.66, "r²SCAN+rVV10": 0.63, "rev-vdW-DF2": 0.53}, {"member": "Mg_Se in MoSe₂", "note": "HSE06's gap is 1.98 eV.", "HSE06": 0.66, "screened hybrid": 0.69, "r²SCAN+rVV10": 0.64, "rev-vdW-DF2": 0.53}, {"member": "Mg_Te in MoTe₂", "note": "HSE06's gap is 1.57 eV.", "HSE06": 0.46, "screened hybrid": 0.49, "r²SCAN+rVV10": 0.44, "rev-vdW-DF2": 0.37}, {"member": "Mg_N in h-BN", "note": "HSE06's gap is 5.67 eV.", "HSE06": 1.93, "screened hybrid": 2.31, "r²SCAN+rVV10": 1.63, "rev-vdW-DF2": 1.62}, {"member": "Mg_Se in PtSe₂", "note": "HSE06's gap is 1.98 eV.", "HSE06": 0.37, "screened hybrid": 0.43, "r²SCAN+rVV10": 0.42, "rev-vdW-DF2": 0.42}], "agreement": {"margin": 0.1, "all methods": {"on_each_member's_sign": {"agree": 7, "disagree": 0}, "on_each_pair's_order": {"agree": 18, "disagree": 0, "too_close_to_tell": 3}}, "screened hybrid against HSE06": {"on_each_member's_sign": {"agree": 7, "disagree": 0}, "on_each_pair's_order": {"agree": 18, "disagree": 0, "too_close_to_tell": 3}, "mean_difference": 0.0771, "mean_absolute_difference_as_percent_of_the_mean_size": 9.4, "mean_absolute_difference_in_changes_between_members_as_percent_of_their_mean_size": 21.7}, "r²SCAN+rVV10 against HSE06": {"on_each_member's_sign": {"agree": 7, "disagree": 0}, "on_each_pair's_order": {"agree": 18, "disagree": 0, "too_close_to_tell": 3}, "mean_difference": -0.0557, "mean_absolute_difference_as_percent_of_the_mean_size": 8.6, "mean_absolute_difference_in_changes_between_members_as_percent_of_their_mean_size": 20.6}, "rev-vdW-DF2 against HSE06": {"on_each_member's_sign": {"agree": 7, "disagree": 0}, "on_each_pair's_order": {"agree": 18, "disagree": 0, "too_close_to_tell": 3}, "mean_difference": -0.129, "mean_absolute_difference_as_percent_of_the_mean_size": 17.5, "mean_absolute_difference_in_changes_between_members_as_percent_of_their_mean_size": 22.6}}}]}